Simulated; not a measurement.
{"formula": "Ti5Mn24", "space_group": "I-43m", "property": "electric field gradients and quadrupole couplings", "method": {"name": "r²SCAN", "program": "dft", "known_error": "In our tests on 74 crystals, none a known magnet or with a U, 83 quadrupole couplings lay typically 10% from the measured ones, but small ones can be far off, and in four salts with nearly degenerate d orbitals Fe's Mössbauer splittings were mostly 1.6 to 3 times too large."}, "notes": ["The gradients are for atoms at rest. Vzz is the tensor's principal value of largest size. A coupling is the size of eQVzz/h, for the isotope's tabulated quadrupole moment Q (Stone, IAEA, INDC(NDS)-0833, 2021). A site's number counts its element's sites in the structure's order.", "The remaining notes are on the crystal's structure and ground state.", "r²SCAN can give a metal moments that are too large, or that the real one lacks, and can choose the wrong order.", "r²SCAN's large moments on Mn made several metals' volumes over 5% too large in our tests."], "caution": "Some of these results are doubtful; see the notes after them.", "structure": {"cell": {"a": 9.38}, "sites": [["Ti", "2a", 0, 0, 0], ["Ti", "8c", 0.1833, 0.1833, 0.1833], ["Mn", "24g", 0.0899, 0.0899, 0.7208], ["Mn", "24g", 0.1405, 0.1405, 0.4672]], "relaxed_in": "r²SCAN", "starting_structure": "a guess, made by putting other elements into another crystal's structure, and relaxing or resizing it with learned potentials"}, "values": {"sites": {"Ti1": {"Vzz_1e21_V_per_m2": -1.21, "asymmetry": 0.0, "isotope": "49Ti", "quadrupole_coupling_size_MHz": 7.22, "highest_NQR_line_MHz": 1.55}, "Ti2": {"Vzz_1e21_V_per_m2": -0.97, "asymmetry": 0.94, "isotope": "49Ti", "quadrupole_coupling_size_MHz": 5.82, "highest_NQR_line_MHz": 1.13}, "Mn1": {"Vzz_1e21_V_per_m2": -1.45, "asymmetry": 0.67, "isotope": "55Mn", "quadrupole_coupling_size_MHz": 11.6, "highest_NQR_line_MHz": 3.24}, "Mn2": {"Vzz_1e21_V_per_m2": 2.3, "asymmetry": 0.74, "isotope": "55Mn", "quadrupole_coupling_size_MHz": 18.3, "highest_NQR_line_MHz": 5.06}}}, "ground_state": {"method": "r²SCAN", "program": "dft", "energy_above_hull_meV_per_atom": 32, "magnetic_order": "antiferromagnetic"}, "notes_on_the_results": {"notes": ["By Löwdin's projections, Mn1's d orbitals hold 5.74 electrons, and dxy + dx²−y² − (dxz + dyz)/2 − dz² is −0.03, with z along the axis of Vzz; Mn2's d orbitals hold 5.64 electrons, and dxy + dx²−y² − (dxz + dyz)/2 − dz² is +0.03, with z along the axis of Vzz. These counts move charge from anions to cations, so they compare only between sites with like neighbours, and to about 0.03 electron. A positive imbalance makes Vzz more positive, but uneven p orbitals, which aren't counted, often outweigh it.", "At Ti1 and Ti2, a coarser mesh of k-points may change the gradient by up to a quarter, or by 0.04 × 10²¹ V/m² where it is small.", "The gradients are those of the magnetic state, whose order, uneven filling of the orbitals or slight distortion can give a site a gradient or an asymmetry that the structure's symmetry forbids. Where it makes a site's atoms differ, the largest is given. Vzz runs from −1.45 to +1.34 at Mn1 and from +0.71 to +2.30 at Mn2. An NQR line leaves out the hyperfine field of that order, which would split it.", "Where the asymmetry is near 1, Vzz's sign and axis say little.", "The remaining notes are on the crystal's structure and ground state.", "The crystal lies 32 meV per atom above another structure of this formula, one built by analogy with a form of Ti₅Re₂₄, in space group I-42m.", "A non-collinear magnetic order, of which none was calculated, is likely to be lower.", "In its magnetic order, a distortion strains the crystal by up to 0.9% and shifts atoms by up to 0.07 Å, which is averaged out in the structure that is given."]}, "run_times": {"this_property": ["r²SCAN single point with electric field gradients, 2 runs (29 atoms, spin-polarised): 4.7 min (5×5×5 k-mesh) and 8.1 min (256 k-points) on 16 vCPUs (Intel Xeon).", "r²SCAN single point (29 atoms, 6×6×6 k-mesh, spin-polarised): 6.4 min on 16 vCPUs (Intel Xeon).", "Together these used 5.1 vCPU-hours."]}}